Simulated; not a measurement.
{"defect": "a dangling bond on N, backed by two Si", "passivant": "F", "place": "4.4 Å into the amorphous Si₃N₄ from interface 1, Si(001) under Si₃N₄", "stack": "Si₃N₄ on Si(001)", "series": ["one dangling bond's passivants (at H130, a dangling bond on N, backed by two Si) in a stack of Si₃N₄ on Si(001), by the passivant", "F on the dangling bonds in a stack of Si₃N₄ on Si(001)"], "model": "The clean cell has 253 atoms and is 11.5 × 11.5 Å in the plane. It repeats 19 Å of Si and 10 Å of amorphous Si₃N₄, with no vacuum. In the plane the Si has r²SCAN's lattice constant (a = 5.444 Å). The film is one small network of about 2.9 g/cm³, which stands in for the glass. 12% of its atoms are H, which its band edges and permittivity leave out. The channel's atoms with one, two and three bonds to N number 1, 6 and 2 at interface 1, and 2, 5 and 3 at interface 2. The cell has one twofold N atom and one fourfold N atom. The cell is one of 48 networks that were annealed by switching bonds under a model of springs, with 18 H atoms on chosen sorts of site. The learned potential PET-MAD relaxed the lowest, and r²SCAN chose among eight for a low energy, a clean gap, a small field in the channel and a usual density. The cell was aged until 47 anneals and pushes with PET-MAD proposed nothing that r²SCAN put 0.01 eV lower. r²SCAN then relaxed its atoms and its period. A real interface has many local structures, and this is only one.", "method": "Plane-wave PAW DFT in our DFT code, with waves that fade out about a cutoff of 510 eV and end at 561, the one k-point (¼, ¼, ¼) and 0.01 eV of Gaussian smearing. The meta-GGA r²SCAN and the screened hybrid HSE06 each relaxed all the atoms, at a fixed lattice. The learned potential PET-MAD, which knows no charge, relaxed 11 starts of the bare defect and 40 with the passivant, and proposed their forms. Rough neutral single points, and then the relaxed states' orbitals, suggested which charges could be stable with the Fermi level between about -1.4 and 2.7 eV on HSE06's scale below. No charge past ±4 was tried, nor past ±2 in a cell that differs from the clean one only by an O atom or an added H. r²SCAN relaxed the likeliest forms, and any that were built by rule, with the charge +1, 0 or −1 when bare and 0 with the passivant. In each charge that the passivated one held, it also relaxed any new form among the lowest two that another learned potential found from those forms and 32 or more distortions. For the passivated defect that search had two rounds, whose starts and forms are counted together, repeats included. The second had more and other distortions, and handed up to twice as many forms to r²SCAN. HSE06 relaxed the lowest of them, and further starts. Each charge's lowest state was then solved again with a free spin and a search for lower electronic states. A charge counts only if it stays at the defect, and its periodic images are removed by this study's own solution of Komsa and Pasquarello's model for layered dielectrics. The single points are only of the charges that HSE06 holds. So small a cell can't show a shallow level. A layer's band edges are calculated apart, in the same functional on a k-mesh, and lined up by the potential at its inner atoms. They are the bulk material's, and lack a thin layer's confinement, though a monolayer's are those of the lone sheet. A crystal's have r²SCAN's shift from spin–orbit coupling, which nothing else has, and a glass's lie in the tails of its bands. No energy has vibrations or temperature.", "known_errors": "Against 10 measured activation energies of H₂'s reaction with dangling bonds and of the H's loss, with zero-point terms, HSE06 was 0.35 eV off on average (16% of their size). That missed our marks, but beat predicting no change between like cases. The others' mean misses were: HISS 0.36 eV (17%), r²SCAN 0.39 eV (18%). At the Si and Ge of a channel, its barriers counted from H₂ in the gas were on average 0.33 eV too low (21%), and its energies to free an H atom 0.48 eV too high (18%). Some of the measured barriers count from H₂ dissolved in the oxide, which could move that first error by 0.1 eV (6%) either way. Those are all in Si, SiGe, SiC or SiO₂, and no other material's, passivant's or step's energy was checked. r²SCAN's anharmonic X–H stretches were on average 2.6% from 12 measured ones, some of them on free surfaces. That failed our check, as it did no better between like cases than predicting no change. Against 10 measured levels of dangling bonds at Si and SiC under SiO₂, HSE06 was 0.58 eV off on average (28% of the gap). That failed our check, as it did no better between like cases than predicting no change. On Si its +1/0 levels were on average 0.31 eV too low (28%), and its 0/−1 levels 0.13 eV too high (12%). On SiC those of a C adatom over a second-layer C, which may not be the measured centre, were 2.01 eV too high (62%). Against 46 measured levels of main-group defects in bulk crystals, placed in the middle of such stacks' channels, HSE06 gave a value for 43, and was 0.13 eV off on average (7% of the gap). That missed our marks, but beat predicting no change between like cases. Against 24 measured levels of transition metals placed likewise, HSE06 was 0.18 eV off on average (13% of the gap). That passed our check. Against 9 measured levels in insulators, which are less surely assigned, HSE06 gave a value for 7, and was 0.54 eV off on average (8% of the insulator's calculated gap), mostly too low. That missed our marks, but beat predicting no change between like cases. Against 36 measured valence offsets at insulators, HSE06 was 0.73 eV off on average (36% of their size), mostly too low. That missed our marks, but beat predicting no change between like cases. HSE06's isotropic hyperfine couplings were a median of 22% from 9 measured ones. That missed our marks, but beat predicting no change between like cases. This stack's HSE06 barrier for holes from Si into amorphous Si₃N₄, as a mean over its interfaces, is 0.43 eV (23%) under the median of 5 laboratories' measurements. This stack's HSE06 barrier for electrons from the valence edge of Si into amorphous Si₃N₄, as a mean over its interfaces, is 0.20 eV (6%) under one laboratory's measurement. At the nitride's K centre (a dangling bond on Si with three N behind it), HSE06 had the neutral's spin on that Si, as measured, at 6 of 6 sites, and the measured negative U at 2 of 6 sites (with no value at 1). The mean of its two levels was 1.22 eV too low (27% of the gap). This is no independent check. A 4×4 k-mesh moved r²SCAN's formation energies of seven defects by up to 0.03 eV (about 1%) in a stack on Si that is 12 Å wide, and a Si vacancy's by 0.18 eV (about 5%) in one of 11 Å. The search for forms had one round unless the method says two, and it can miss a lower one, above all in a glass. After one round, a harder search put some charge over 0.1 eV lower in r²SCAN in 18 of 70 random defects, by 0.55 eV on average (19% of those formation energies) and up to 1.3. After two, a third round did so in 8 of 50 others, by 0.47 eV on average (23% of those formation energies) and up to 1.0. A state with fewer than two unpaired electrons had our DFT code's light search for lower electronic states, and its standard one lowered none of 180 such states. In 139 defects, VASP's r²SCAN levels on the same structures differed by 0.02 eV on average (0.8% of the first layer's HSE06 gap). In 73 cases drawn at random, a wider search from another seed found a passivated form over 0.1 eV lower in r²SCAN for 21, by up to 3.44 eV (74% of its binding energy). In 69 cases, VASP's r²SCAN binding energy on the same structures differed by 0.03 eV on average (0.5%).", "notes": ["The stack was built round an H atom at this site, so a larger passivant may have less room than one that was there as the insulator grew.", "In each charge the search preferred forms in which the passivant stays as a cap on that atom. One with other bonds can be lower.", "The lone interstitial: In HSE06's charge −1 it brings the new bond Si176–F254.", "Bare: The defect may have further levels in its own layer's wider gap, since a charge whose orbital lies in the bands of Si can't be kept on it here.", "Bare: A level within about 1 eV of an edge of amorphous Si₃N₄ may be that of a carrier which the glass traps by itself, beside the defect.", "Bare: At a level outside the gap of Si, one of the two charges would in time give its carrier to those bands. It stays at the defect here, since this thin cell's gap is wider or its own atoms hold it.", "With the passivant: In charge 0 the atoms ended in different forms in HSE06 and r²SCAN, so part of their difference is one of structure.", "With the passivant: No other charge was run, as no form had an orbital at the defect that could take one in that range. This cell can't show a shallow level.", "With the passivant: The defect may have further levels in its own layer's wider gap, since a charge whose orbital lies in the bands of Si can't be kept on it here."], "conventions": "Edges, levels and orbitals count from each functional's own valence edge of Si, where that layer comes nearest to the bare defect, though a lone interstitial inside that layer counts from the edge at its own place. A built-in field makes that edge vary with depth, which moves any energy that changes the charge. A binding energy is what it takes to remove the passivant, and a reaction energy is negative where passivation gives energy off. An energy at an edge or at mid-gap has the Fermi level there in Si, and each defect in its lowest held charge. Atoms keep their numbers in the clean stack, added ones follow those, and z runs across the layers. Each near atom is at its periodic image nearest the defect, so a bond may cross the cell's edge. An IAO charge is an atom's charge in our DFT code's intrinsic atomic orbitals.", "band_edges_eV": {"HSE06": {"Si": {"valence": 0.0, "conduction": 1.13}, "amorphous Si₃N₄": {"valence": -1.41, "conduction": 3.03}}, "HISS": {"Si": {"valence": 0.0, "conduction": 1.41}, "amorphous Si₃N₄": {"valence": -1.69, "conduction": 3.59}}, "TASK": {"Si": {"valence": 0.0, "conduction": 1.0}, "amorphous Si₃N₄": {"valence": -1.31, "conduction": 3.2}}, "r²SCAN": {"Si": {"valence": 0.0, "conduction": 0.76}, "amorphous Si₃N₄": {"valence": -1.07, "conduction": 2.48}}, "G₀W₀ from HSE06, in the bulk crystal, on HSE06's scale, with no like correction to the defect's levels": {"known_error": "G₀W₀'s edges aren't shown to be better than the hybrids'. It has no vertex terms or vibrations, its gap of Si is 1.41 eV, or 26% over the 1.12 measured at room temperature, and a start from r²SCAN made seven crystals' gaps 6 to 15% narrower.", "Si": {"valence": -0.55, "conduction": 0.86}}}, "binding_energy_eV": {"against a free F atom": {"with both in charge 0": {"HSE06": 2.25, "HISS": 2.23}, "at the valence edge": {"HSE06": 2.15, "HISS": 2.23, "r²SCAN": 2.04}, "at mid-gap": {"HSE06": 1.59, "HISS": 1.63, "r²SCAN": 1.66}, "at the conduction edge": {"HSE06": 1.03, "HISS": 0.92, "r²SCAN": 1.28}}, "against interstitial F, as found at one place 4.5 Å into the amorphous Si₃N₄": {"at the valence edge, where HSE06 gives that the charge −1": {"HSE06": -0.32, "r²SCAN": -1.01}, "at mid-gap, where HSE06 gives that the charge −1": {"HSE06": -1.44, "r²SCAN": -1.77}, "at the conduction edge, where HSE06 gives that the charge −1": {"HSE06": -2.57, "r²SCAN": -2.53}}}, "reaction_energy_at_mid-gap_eV": {"exchanging atoms with F₂ molecules": {"HSE06": -0.82, "HISS": -0.98, "r²SCAN": -0.8}, "from HF, giving off 1/2 H₂": {"HSE06": 2.09, "HISS": 2.06, "r²SCAN": 2.01}}, "effect on the gap of Si": {"bare, it has the charge −1 across the gap, as a fixed charge or an ionised acceptor; with the passivant, it is neutral across the gap": ["HSE06", "r²SCAN"], "bare, it has a deep level in the gap; with the passivant, it is neutral across the gap": ["HISS"]}, "lowest_held_charges_as_the_Fermi_level_rises_through_that_gap": {"bare": {"HSE06": ["−1"], "HISS": ["0", "−1"], "TASK": ["−1"], "r²SCAN": ["−1"]}, "passivated": {"HSE06": ["0"], "HISS": ["0"], "r²SCAN": ["0"]}}, "charge_transition_levels_eV": {"bare": {"+1/0": {"HSE06": -1.19, "HISS": -1.14, "TASK": -1.86}, "0/−1": {"HSE06": -0.1, "HISS": 0.1, "TASK": -0.54}}, "passivated": "No deep level was found."}, "agreement_of_the_functionals": {"spread_of_the_binding_energy_at_mid-gap": "0.07 eV, or 4% of HSE06's binding energy", "all_give_the_reaction_with_the_elements_one_sign": true, "all_give_one_effect_on_the_gap": false}, "bare_at_mid-gap_in_HSE06": [{"charge": "−1", "net_spin_moment_mu_B": 0, "atoms": [{"atom": "N129", "bonds_angstrom": {"Si156": 1.631, "Si164": 1.632}, "bond_angles_degrees": [115.9], "iao_charge": -1.19, "iao_charge_in_the_clean_stack": -1.05}], "largest_move_of_a_host_atom_angstrom": {"within 5 Å": 0.2, "beyond": 0.12}, "localised_orbitals": [{"eV": -0.65, "spin": "both", "filling": 1.0, "share_on_the_near_atoms": 0.34, "largest_shares": {"N129": 0.2, "N216": 0.06}}], "included_correction_for_periodic_images_eV": 0.11}], "passivated_in_HSE06": [{"charge": "0", "net_spin_moment_mu_B": 0, "atoms": [{"atom": "F254", "bonds_angstrom": {"N129": 1.426}, "iao_charge": -0.24}, {"atom": "N129", "bonds_angstrom": {"F254": 1.426, "Si164": 1.726, "Si156": 1.753}, "bond_angles_degrees": [103.7, 105.7, 117.3], "iao_charge": -0.57, "iao_charge_in_the_clean_stack": -1.05}], "new_bonds_angstrom": {"N129–F254": 1.43}, "largest_move_of_a_host_atom_angstrom": {"within 5 Å": 0.12, "beyond": 0.07}, "included_correction_for_periodic_images_eV": 0.0, "near_atoms_angstrom": {"F254": [0.17, 0.65, -0.23], "N129": [-0.17, -0.65, 0.23], "Si164": [-1.66, -0.48, 1.08], "Si156": [1.24, -1.14, 1.16], "N204": [2.52, -0.48, 0.32], "N233": [-2.47, 0.98, 0.48], "N209": [-2.12, -0.79, -1.79], "N207": [1.49, -0.09, 2.51], "N228": [1.85, 0.18, -2.31], "H140": [-0.4, 2.98, 0.05], "N216": [-2.11, -2.15, 0.65], "N252": [-1.34, -0.14, 2.78], "Si182": [2.7, -0.83, -1.27], "Si153": [-1.81, -2.4, -1.1], "Si165": [2.77, 0.72, 1.5], "N139": [-0.55, 3.02, 1.06], "N235": [2.23, 2.32, 1.03], "N137": [1.48, -2.77, 1.32], "Si184": [1.4, 1.6, -3.01]}}], "higher_forms_with_the_passivant": {"charge 0": {"HSE06": [{"eV_higher": 0.15, "net_spin_moment_mu_B": 0, "new_bonds_angstrom": {"N129–F254": 1.42, "N141–Si182": 1.84, "Si156–N218": 1.79}, "broken_bonds_angstrom": {"Si156–N207": 3.3, "Si182–N218": 2.84}}]}}, "run_times": ["r²SCAN relaxation in our DFT code, 22 runs (252 to 254 atoms): 48 to 1,319 s each on 16 vCPUs (AMD EPYC, Intel Xeon, Intel Xeon 6975P-C).", "search of the defect's forms with the learned potential PET-MAD, 5 runs (252 to 254 atoms): 182 to 814 s each on 16 vCPUs (AMD EPYC, Intel Xeon).", "r²SCAN single point with a search for lower states in our DFT code, 5 runs (252 to 254 atoms): 81 to 269 s each on 16 vCPUs (AMD EPYC, AMD EPYC 9755, AMD EPYC 9R45, Intel Xeon).", "r²SCAN rough single points on the proposed forms in our DFT code, 7 runs (252 to 254 atoms): 45 to 151 s each on 16 vCPUs (AMD EPYC, Intel Xeon Platinum 8124M).", "HSE06 relaxation in our DFT code, 6 runs (252 to 254 atoms): 280 to 1,004 s each on 16 vCPUs (AMD EPYC, AMD EPYC 9755, Intel Xeon, Intel Xeon 6975P-C).", "HSE06 single point with a search for lower states in our DFT code, 6 runs (252 to 254 atoms): 389 to 1,186 s each on 32 vCPUs (AMD EPYC, AMD EPYC 9755, Intel Xeon).", "HISS single point with a search for lower states in our DFT code, 4 runs (252 to 253 atoms): 376 to 1,166 s each on 32 vCPUs (AMD EPYC, AMD EPYC 9755, Intel Xeon).", "TASK single point with a search for lower states in our DFT code, 4 runs (252 to 253 atoms): 80 to 281 s each on 16 vCPUs (AMD EPYC, Intel Xeon).", "r²SCAN relaxation in our DFT code, 4 runs (253 atoms): 10 to 15 s each on one H100.", "relaxations with a learned potential, and not DFT, 5 runs (253 to 254 atoms): 8 to 18 s each on one shared H100.", "r²SCAN single point with a search for lower states in our DFT code (253 atoms): 10 s on one H100.", "HSE06 relaxation in our DFT code, 2 runs (253 atoms): 17 to 21 s each on one H100.", "HSE06 single point with a search for lower states in our DFT code (253 atoms): 33 s on one H100.", "HISS single point with a search for lower states in our DFT code (253 atoms): 50 s on one H100."]}